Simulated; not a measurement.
{"material": "amorphous SiO₂/largely crystalline HfO₂ with an oxide layer of 75% Y and 25% La", "family": "dipole layers between amorphous silica and largely crystalline hafnia", "design": {"dopant": "Y", "codopant": "La", "share": 25}, "added_cations_1e14_per_cm2": {"La": 1.81, "Y": 5.44}, "method": "Learned potentials made this structure. NEP89 quenched the two films, and PET-MAD relaxed them, and then, with every mass set to 25 u, melted the middle of the stack at 5000 K, held it at 3200 K for 4.5 ps, cooled it to 1400 K in 9 ps and then to 100 K, and relaxed it. r²SCAN at 500 eV (PAW, Γ point, dipole correction) then relaxed it for up to 12 steps, towards 0.12 eV/Å. Atoms tagged 0 stayed where the potentials put them, and those tagged 2 moved as one body. The undoped stacks' and crystalline oxides' values were calculated beforehand in the DFT code, with the same PAW files. A threshold shift is the vacuum step of a blank, which is the same stack with a layer of HfO₂, less this stack's.", "check_against_measurements": "This method missed its check: for six elements, differences between mean shifts were 0.32 V off, where 0.25 was allowed and predicting no change gives 0.44. That supports a large change's direction, and not its size. The other quantities are unchecked. Measured with Y alone, in other stacks: −0.14 V for 0.1 nm of its oxide, and −0.22 V for 0.7 nm (Zheng et al., IEEE Transactions on Electron Devices, 2022).", "limits": "There is no silicon channel, gate metal or fixed charge, and the layer was put at the interface by hand. The potentials have no explicit long-range electrostatics. PET-MAD's energies favour large dipoles more than r²SCAN's do, so it probably exaggerates differences between layers. The slab's free faces can set its gap. The melt's height is fixed by an assumed volume for each oxide, which the added thickness mostly repeats.", "note": "This is one small glass. Its step scatters from glass to glass by 0.6 to 1.2 V, depending on the layer, so only the mean of many is a prediction. A state's shares are as the DFT code divides it among the atoms, and another division would give other shares.", "zero_of_the_shifts": "The blank only adds HfO₂ to HfO₂, which should shift nothing, yet its vacuum step lies 0.26 ± 0.05 V from that of the stack with no layer, for an unknown cause. So the zero of these shifts is unsure by about that much, and those from the blank were mostly more negative than the measured ones.", "threshold_shift_of_all_cells_V": {"mean": -0.357, "standard_error": 0.072, "cells": 128, "mean_from_the_stack_with_no_layer": -0.092}, "r2SCAN": {"vacuum_step_hafnia_less_silica_eV": -1.804, "slab_gap_eV": 3.866, "highest_filled_state_shares": {"O": 0.94, "Si": 0.01, "Hf": 0.01, "Y": 0.03, "La": 0.01}, "lowest_empty_state_shares": {"O": 0.39, "Si": 0.0, "Hf": 0.6, "Y": 0.0, "La": 0.01}, "threshold_shift_V": 0.439, "largest_force_left_eV_per_angstrom": 0.108, "dopants": {"La": {"effective_coordination_number": 5.61, "oxygen_bond_angstrom": 2.508, "share_of_its_oxygens_on_Si": 0.46, "share_of_its_oxygens_on_Hf": 0.62}, "Y": {"effective_coordination_number": 4.87, "oxygen_bond_angstrom": 2.233, "share_of_its_oxygens_on_Si": 0.39, "share_of_its_oxygens_on_Hf": 0.57}}, "Si_O_Si_bridges": 42, "oxygens_on_one_Si": 12, "O_O_bonds": 0}, "structure_from_the_learned_potentials": {"cell_angstrom": [10.5, 10.5, 29.0], "elements": "O O O O O Si Si O Si Si Si Si O O O O O O Si O O O Si O Si Si O Si Si O O O O O O Si O O O O Si O O O O Si Si Si O O O Si Si Si O O O O O O O Si O O O Si O O Si Si O O Hf O O O Hf Hf O O O O Hf O O Hf O O Hf O Hf O O O Hf O O O O O Hf Hf O O O O O O O Hf O O O O O O O Hf Hf Hf Hf O O O O O Hf O O Hf Hf O O Hf Hf O O Hf Hf O Hf Hf O O Y Y O O O O O Y O O Y O O O La Y La O O Y", "tags": "00011101110100101100001110110011101000110001010010101100001001111000111112211211212111211122221112222112222221121112112221112222221211211211122111111111111111111111", "positions_angstrom": [[0.65, 7.372, 8.562], [7.923, 1.244, 8.79], [8.606, 9.774, 5.777], [10.309, 8.076, 16.364], [5.639, 0.19, 9.886], [7.936, 6.741, 9.892], [7.054, 9.508, 6.22], [6.672, 7.024, 10.875], [8.052, 2.842, 9.21], [6.301, 6.563, 12.37], [3.577, 5.791, 7.152], [0.155, 10.489, 11.515], [9.646, 9.429, 8.085], [1.666, 3.479, 5.225], [8.955, 7.957, 10.049], [0.365, 2.667, 7.323], [2.189, 7.404, 12.541], [3.918, 8.504, 10.774], [6.63, 6.561, 6.955], [2.725, 1.775, 6.847], [2.504, 6.864, 6.553], [7.392, 6.573, 8.4], [1.56, 0.484, 14.194], [2.592, 3.044, 9.877], [6.155, 3.504, 11.878], [6.426, 0.661, 8.528], [5.358, 10.052, 12.423], [9.901, 4.393, 10.726], [10.016, 9.482, 6.517], [9.395, 3.806, 5.452], [9.453, 3.03, 9.955], [8.715, 5.415, 10.306], [3.312, 0.585, 10.797], [0.58, 0.2, 6.334], [6.794, 2.58, 13.056], [1.262, 1.297, 7.336], [8.175, 3.65, 7.766], [7.003, 2.709, 5.526], [6.814, 3.194, 10.348], [3.221, 5.663, 10.957], [0.353, 3.848, 6.177], [1.536, 0.612, 8.765], [5.041, 6.431, 7.244], [1.814, 2.079, 14.023], [3.737, 4.37, 6.406], [3.465, 7.146, 11.586], [5.783, 1.675, 5.835], [3.136, 2.977, 5.841], [6.65, 4.983, 12.506], [4.432, 2.27, 5.108], [9.072, 0.045, 11.592], [7.929, 3.869, 6.179], [2.391, 4.696, 9.908], [2.134, 1.459, 10.1], [6.676, 9.743, 7.793], [6.801, 7.912, 6.05], [5.627, 1.62, 7.47], [6.175, 0.134, 5.394], [4.703, 6.882, 12.655], [0.434, 5.36, 6.793], [0.163, 8.031, 6.1], [10.256, 8.537, 9.299], [0.582, 9.309, 10.452], [4.568, 3.439, 12.142], [0.884, 10.203, 12.946], [0.928, 6.899, 7.006], [2.892, 5.455, 8.584], [7.207, 5.324, 6.068], [4.569, 10.054, 10.995], [1.459, 6.698, 13.821], [0.818, 4.923, 10.146], [2.195, 7.38, 15.143], [9.006, 0.955, 15.694], [1.666, 0.051, 21.879], [10.41, 8.156, 23.889], [4.956, 1.262, 18.179], [6.877, 7.434, 18.199], [3.413, 1.468, 22.362], [3.805, 4.013, 19.063], [1.326, 3.445, 18.826], [6.914, 0.098, 23.834], [0.517, 0.107, 15.464], [10.411, 6.716, 22.365], [3.547, 9.296, 19.774], [1.782, 5.071, 14.039], [8.712, 5.337, 19.755], [5.162, 7.831, 22.075], [10.344, 1.161, 20.212], [8.606, 10.269, 19.8], [3.381, 3.169, 16.526], [5.162, 9.304, 23.464], [8.673, 5.302, 21.88], [3.412, 0.099, 23.835], [8.659, 7.828, 22.078], [1.656, 9.023, 16.23], [1.586, 8.659, 18.247], [7.33, 2.064, 16.021], [6.908, 8.157, 23.892], [5.162, 2.582, 22.072], [6.914, 5.347, 23.834], [5.162, 4.054, 23.462], [2.09, 5.085, 19.768], [8.767, 3.493, 18.979], [10.415, 5.348, 23.839], [3.412, 5.349, 23.837], [3.413, 8.158, 23.89], [8.673, 0.051, 21.88], [1.665, 5.301, 21.88], [10.414, 0.096, 23.837], [5.103, 0.088, 19.801], [10.2, 2.6, 16.449], [8.663, 2.58, 22.077], [2.38, 5.951, 17.873], [6.918, 1.18, 20.198], [10.398, 6.966, 13.883], [1.662, 7.829, 22.078], [8.575, 6.344, 17.995], [3.371, 7.71, 18.524], [3.411, 6.719, 22.364], [6.91, 6.718, 22.365], [1.663, 9.304, 23.464], [6.817, 9.248, 19.184], [8.968, 4.984, 15.304], [8.042, 9.962, 14.692], [5.167, 0.055, 21.879], [10.414, 2.907, 23.886], [8.663, 9.303, 23.464], [6.911, 2.908, 23.888], [1.665, 2.579, 22.075], [1.665, 4.053, 23.464], [10.324, 2.237, 18.379], [3.415, 2.907, 23.889], [6.267, 4.216, 17.308], [3.129, 2.261, 18.329], [6.912, 1.47, 22.364], [7.135, 6.523, 20.153], [0.118, 5.882, 19.913], [8.666, 4.053, 23.464], [1.437, 10.087, 19.769], [1.538, 0.88, 18.189], [4.424, 4.844, 17.132], [10.414, 1.466, 22.362], [5.164, 5.304, 21.878], [3.397, 1.304, 20.233], [7.038, 4.021, 15.031], [7.493, 0.526, 12.832], [8.792, 0.762, 18.008], [4.886, 4.954, 15.139], [6.787, 7.94, 16.284], [10.172, 9.126, 19.915], [3.241, 6.636, 20.276], [3.465, 3.637, 14.02], [9.945, 4.198, 12.282], [3.738, 8.71, 16.784], [10.436, 3.553, 14.159], [2.832, 10.116, 14.744], [5.055, 6.639, 18.039], [9.182, 1.809, 13.98], [4.856, 8.462, 14.779], [6.93, 2.342, 18.115], [0.082, 5.932, 16.8], [6.945, 7.394, 13.565], [0.854, 1.409, 11.083], [8.628, 7.855, 14.859]]}, "structure_after_r2SCAN": {"cell_angstrom": [10.5, 10.5, 29.0], "elements": "O O O O O Si Si O Si Si Si Si O O O O O O Si O O O Si O Si Si O Si Si O O O O O O Si O O O O Si O O O O Si Si Si O O O Si Si Si O O O O O O O Si O O O Si O O Si Si O O Hf O O O Hf Hf O O O O Hf O O Hf O O Hf O Hf O O O Hf O O O O O Hf Hf O O O O O O O Hf O O O O O O O Hf Hf Hf Hf O O O O O Hf O O Hf Hf O O Hf Hf O O Hf Hf O Hf Hf O O Y Y O O O O O Y O O Y O O O La Y La O O Y", "tags": "00011101110100101100001110110011101000110001010010101100001001111000111112211211212111211122221112222112222221121112112221112222221211211211122111111111111111111111", "positions_angstrom": [[0.65, 7.372, 8.562], [7.923, 1.244, 8.79], [8.606, 9.774, 5.777], [10.477, 8.117, 16.261], [5.705, 0.174, 9.914], [7.99, 6.718, 9.871], [7.054, 9.508, 6.22], [6.718, 6.957, 10.851], [8.113, 2.831, 9.181], [6.4, 6.46, 12.346], [3.577, 5.791, 7.152], [0.319, 10.424, 11.459], [9.646, 9.429, 8.085], [1.666, 3.479, 5.225], [8.974, 7.963, 10.057], [0.365, 2.667, 7.323], [2.311, 7.282, 12.547], [4.008, 8.461, 10.791], [6.63, 6.561, 6.955], [2.725, 1.775, 6.847], [2.504, 6.864, 6.553], [7.392, 6.573, 8.4], [1.81, 0.29, 14.055], [2.67, 3.018, 9.829], [6.227, 3.434, 11.79], [6.426, 0.661, 8.528], [5.417, 10.025, 12.424], [9.964, 4.362, 10.73], [10.016, 9.482, 6.517], [9.395, 3.806, 5.452], [9.529, 3.024, 9.903], [8.823, 5.42, 10.271], [3.368, 0.541, 10.754], [0.58, 0.2, 6.334], [6.827, 2.458, 12.949], [1.262, 1.297, 7.336], [8.175, 3.65, 7.766], [7.003, 2.709, 5.526], [6.886, 3.183, 10.282], [3.393, 5.62, 10.93], [0.353, 3.848, 6.177], [1.536, 0.612, 8.765], [5.041, 6.431, 7.244], [2.025, 1.882, 13.884], [3.737, 4.37, 6.406], [3.599, 7.088, 11.598], [5.783, 1.675, 5.835], [3.136, 2.977, 5.841], [6.727, 4.883, 12.432], [4.432, 2.27, 5.108], [9.244, -0.036, 11.585], [7.929, 3.869, 6.179], [2.484, 4.672, 9.924], [2.201, 1.448, 10.071], [6.676, 9.743, 7.793], [6.801, 7.912, 6.05], [5.627, 1.62, 7.47], [6.175, 0.134, 5.394], [4.829, 6.843, 12.685], [0.434, 5.36, 6.793], [0.163, 8.031, 6.1], [10.266, 8.532, 9.283], [0.69, 9.264, 10.374], [4.641, 3.331, 11.959], [1.166, 10.028, 12.789], [0.928, 6.899, 7.006], [2.892, 5.455, 8.584], [7.207, 5.324, 6.068], [4.622, 10.019, 10.996], [1.712, 6.495, 13.834], [0.93, 4.884, 10.267], [2.339, 7.199, 15.189], [9.215, 0.682, 15.517], [2.044, -0.578, 21.622], [10.788, 7.528, 23.632], [5.336, 0.668, 17.956], [7.201, 6.898, 18.013], [3.791, 0.839, 22.105], [4.205, 3.389, 18.847], [1.757, 2.731, 18.721], [7.292, -0.531, 23.577], [0.71, -0.094, 15.239], [10.789, 6.088, 22.108], [3.862, 8.682, 19.576], [2.083, 4.877, 13.995], [9.084, 4.82, 19.506], [5.54, 7.202, 21.818], [10.743, 0.543, 19.952], [8.953, 9.716, 19.535], [3.771, 2.615, 16.323], [5.54, 8.675, 23.207], [9.051, 4.674, 21.622], [3.79, -0.53, 23.578], [9.037, 7.2, 21.82], [1.886, 8.955, 16.213], [1.836, 7.961, 18.06], [7.512, 1.679, 15.95], [7.286, 7.528, 23.635], [5.54, 1.954, 21.815], [7.292, 4.718, 23.577], [5.54, 3.425, 23.206], [2.463, 4.484, 19.509], [9.124, 2.946, 18.858], [10.793, 4.719, 23.582], [3.79, 4.72, 23.58], [3.791, 7.53, 23.633], [9.051, -0.578, 21.622], [2.043, 4.672, 21.623], [10.792, -0.532, 23.58], [5.447, -0.541, 19.548], [10.49, 2.222, 16.32], [9.041, 1.951, 21.82], [2.755, 5.335, 17.623], [7.266, 0.594, 19.973], [10.631, 6.634, 13.956], [2.04, 7.2, 21.822], [8.953, 5.937, 17.838], [3.67, 7.17, 18.253], [3.789, 6.09, 22.107], [7.288, 6.089, 22.108], [2.041, 8.675, 23.208], [7.157, 8.668, 19.031], [9.303, 4.648, 15.299], [8.154, 9.775, 14.479], [5.545, -0.574, 21.622], [10.792, 2.278, 23.629], [9.041, 8.674, 23.207], [7.289, 2.279, 23.631], [2.043, 1.951, 21.818], [2.043, 3.424, 23.207], [10.634, 1.743, 18.185], [3.793, 2.278, 23.632], [6.666, 3.857, 17.26], [3.505, 1.658, 18.075], [7.29, 0.841, 22.106], [7.454, 5.92, 19.934], [0.506, 5.313, 19.662], [9.044, 3.424, 23.207], [1.763, 9.463, 19.548], [1.904, 0.145, 17.831], [4.778, 4.326, 16.987], [10.792, 0.838, 22.106], [5.542, 4.675, 21.621], [3.746, 0.686, 19.975], [7.412, 3.648, 14.934], [7.585, 0.443, 12.686], [9.105, 0.298, 17.787], [5.244, 4.474, 15.038], [7.188, 7.686, 16.208], [10.487, 8.534, 19.678], [3.621, 6.028, 20.002], [3.723, 3.356, 13.905], [9.927, 4.11, 12.279], [4.047, 8.506, 16.724], [10.672, 3.392, 14.057], [3.072, 9.954, 14.679], [5.364, 6.206, 17.692], [9.218, 1.761, 13.911], [5.264, 8.525, 14.777], [7.211, 1.916, 18.029], [0.461, 5.918, 16.642], [7.131, 7.266, 13.502], [0.948, 1.395, 11.089], [8.881, 7.717, 14.713]]}, "run_times": ["melt and quench of 2 cells with the learned potential PET-MAD, 64 runs (164 atoms): 2,254 to 5,238 s each on 4 vCPUs (AMD EPYC, Intel Xeon).", "r²SCAN relaxation, 128 runs (164 atoms): 128 to 759 s each on 16 vCPUs (AMD EPYC, Intel Xeon).", "HSE06 single point, 4 runs (164 atoms): 476 to 512 s each on 16 vCPUs (AMD EPYC)."]}